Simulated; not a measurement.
{"formula": "CuB2O4", "space_group": "I-42d", "property": "the electronic and static permittivities, Born charges and optical vibrations at Γ", "method": {"name": "the dielectric response, starting from the crystal as relaxed in HSE06+D3", "program": "our DFT code", "run_in": "HSE06+D3", "as_run": ["Our DFT code calculated the response to a field and the vibrations at Γ by perturbation theory in HSE06+D3, for the relaxed crystal, in its magnetic order and averaged over that order's domains. The force constants come from a coarser k-mesh than usual, on which soft polar vibrations come out too soft."], "by_quantity": ["birefringence: HSE06+D3, of the electrons alone, at long wavelengths; in size", "refractive index: HSE06+D3, of the electrons alone, at long wavelengths"], "in_general": "Perturbation theory gives the electronic permittivity and, except in most magnets, the Born charges. Where it can't take the ground state's functional, another stands in. Harmonic vibrations give the ions' part. Against measurements, r²SCAN's electronic permittivity was typically 5% off (HSE06's 2%), at worst 31% high or 66% low, and the top frequency 3%. Across 120 crystals, r²SCAN's static permittivity was typically 4% off below 20, and 21% above. Our DFT code gives the electrons' response and force constants. A repeat uses VASP. Our own scripts take slopes where runs give only forces or Berry phases, impose symmetry and sum rules, find the modes, and apply Gonze and Lee's formulas."}, "notes": ["Our DFT code calculated the response to a field and the vibrations at Γ by perturbation theory in HSE06+D3, for the relaxed crystal, in its magnetic order and averaged over that order's domains. The force constants come from a coarser k-mesh than usual, on which soft polar vibrations come out too soft."], "structure": {"cell": {"a": 11.427, "c": 5.594}, "sites": [["Cu", "4a", 0, 0, 0], ["Cu", "8d", 0.4183, 0.25, 0.125], ["B", "8d", 0.9995, 0.25, 0.125], ["B", "16e", 0.1479, 0.685, 0.447], ["O", "8d", 0.2526, 0.25, 0.125], ["O", "8d", 0.5838, 0.25, 0.125], ["O", "16e", 0.0695, 0.6586, 0.245], ["O", "16e", 0.0738, 0.1877, 0.298]], "relaxed_in": "HSE06+D3", "starting_structure": "a measured one from the Crystallography Open Database"}, "values": {"electronic_permittivity": 3.14, "static_permittivity": 5.7, "refractive_index": 1.773, "birefringence": 0.022, "lowest_optical_vibration_at_Γ_in_cm⁻¹": 112, "highest_vibration_at_Γ_without_the_longitudinal_shift_in_cm⁻¹": 1231, "highest_vibration_at_Γ_with_the_longitudinal_shift_in_cm⁻¹": 1255}, "notes_on_the_results": {"notes": ["Electronic permittivity ε∞, with the ions held: 3.17 in the plane of a and b and 3.09 along c, with a mean of 3.14. Well below the gap and above the vibrations, the mean gives a refractive index of 1.773, and the birefringence is 0.022, with the lower index for a field along c.", "Born charges in e, as means over directions, with their range over an element's sites: Cu +1.97 to +1.99, B +2.42 to +2.43, O −1.75 to −1.65.", "Static permittivity, with the ions free and the cell held: 5.64 in the plane of a and b and 5.79 along c, with a mean of 5.69. Of the 2.55 that the ions add to the mean, 0.31 comes from the vibration at 948 cm⁻¹ (kinetic energy 51% O and 49% B), 0.30 from that at 969 cm⁻¹ (51% B and 49% O) and 0.28 from that at 308 cm⁻¹ (58% O and 34% Cu). The lowest vibration that adds 0.1 or more is at 212 cm⁻¹ (59% O, 28% Cu and 13% B), and adds 0.11. The polar vibrations' mean frequency, weighted by what each adds and taken over inverse squares, is 430 cm⁻¹. That leaves out those under 212 cm⁻¹, which together add only 0.03.", "Optical vibrations at Γ, without the longitudinal shift, run from 112 to 1231 cm⁻¹, and number 123. The lowest one's kinetic energy is 74% Cu and 21% O, and the highest one's 78% B and 22% O. With the field that a long polar wave brings, the highest frequency in any direction is 1255 cm⁻¹, and that vibration's kinetic energy is 67% B and 33% O."]}, "run_times": {"this_calculation": ["Our DFT code, HSE06+D3 DFPT Γ-point phonons with their ground state (42 atoms, 3×3×3 k-mesh, spin-polarised): 3.8 h on 32 vCPUs (AMD EPYC).", "Our DFT code, HSE06 single point (42 atoms, 24 k-points, spin-polarised): 4.5 min on 16 vCPUs (Intel Xeon).", "Our DFT code, HSE06 DFPT permittivity and Born charges with their ground state (42 atoms, 24 k-points, spin-polarised): 16 min on 32 vCPUs (AMD EPYC).", "Together these used 130 vCPU-hours."]}}